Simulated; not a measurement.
{"formula": "Mg4Ga2Al5", "space_group": "P2/m", "property": "relaxed structure and formation energy", "method": {"name": "r²SCAN", "program": "dft", "known_error": "On alloys and other crystals with few anions or none in our tests, it missed measured formation enthalpies by 0.05 eV per atom and volumes by 1.5% on average. Its competing phases and elements may have used any of our builds. Put on one zero, their energies agreed within 0.13 meV per atom in nine of ten, but about one magnetic run in fifty ended in another state."}, "notes": ["A learned potential took the relaxation's first steps, and DFT finished it. No distortion of lower symmetry was looked for, except any that an order of spins or orbitals brings, so the crystal may be unstable against one.", "The hull is built from a list of measured and predicted phases of these elements, in the same method. Most of those were relaxed by a learned potential and then loosely by DFT, which in a few left the potential's cell as it was.", "The states at the Fermi level are averaged over about 0.1 eV.", "A label such as Mg1 counts that element's sites, in the structure's order.", "The formation energy is relative to hcp Mg, α-Ga and fcc Al.", "Our list of phases has no other structure of this formula, so none was compared."], "structure": {"cell": {"a": 7.161, "b": 2.994, "c": 9.423, "beta": 94.23}, "sites": [["Mg", "2m", 0.2115, 0, 0.5541], ["Mg", "2m", 0.3391, 0, 0.1057], ["Ga", "2n", 0.4414, 0.5, 0.3626], ["Al", "1b", 0, 0.5, 0], ["Al", "2n", 0.0676, 0.5, 0.2899], ["Al", "2n", 0.2978, 0.5, 0.8311]], "relaxed_in": "r²SCAN", "before_relaxation": {"source": "a calculated one from the Alexandria database", "space_group": "P2/m", "cell": {"a": 7.399, "b": 2.969, "c": 9.43, "beta": 94.26}, "sites": [["Mg", "2m", 0.2097, 0, 0.5536], ["Mg", "2m", 0.339, 0, 0.1034], ["Ga", "2n", 0.4395, 0.5, 0.3607], ["Al", "1b", 0, 0.5, 0], ["Al", "2n", 0.0664, 0.5, 0.2906], ["Al", "2n", 0.2944, 0.5, 0.8301]]}}, "values": {"formation_energy_eV_per_atom": -0.012, "energy_above_hull_meV_per_atom": 72, "cohesive_energy_eV_per_atom": 2.78, "band_gap_eV": 0.0, "states_at_fermi_level_per_eV_per_atom": 0.39, "unenhanced_sommerfeld_coefficient_mJ_per_K2_per_mol_of_atoms": 0.93, "density_g_per_cm3": 3.06, "volume_Å3_per_atom": 18.32, "magnetic_order": "none", "dimensions_of_bonding": 3, "is_polar": false, "nearest_neighbours_Å": {"Ga–Ga": 2.66, "Ga–Al": 2.71, "Al–Al": 2.74, "Mg–Ga": 2.89}, "neighbours": {"Mg1": "4 Ga (2 at 2.94 and 2 at 2.96 Å), 6 Al (2 at 2.97, 2 at 3.02 and 2 at 3.03 Å) and 3 Mg (2 at 2.99 and 1 at 3.12 Å)", "Mg2": "2 Ga at 2.89 Å, 8 Al at 2.96 to 3.09 Å and 3 Mg (2 at 2.99 and 1 at 3.16 Å)", "Ga": "3 Ga (1 at 2.66 and 2 at 2.99 Å), 2 Al at 2.71 Å and 6 Mg (2 at 2.89, 2 at 2.94 and 2 at 2.96 Å)", "Al1": "6 Al (2 at 2.74, 2 at 2.75 and 2 at 2.99 Å) and 4 Mg at 2.96 Å", "Al2": "1 Ga at 2.71 Å, 4 Al (1 at 2.74, 1 at 2.78 and 2 at 2.99 Å) and 6 Mg (2 at 2.97, 2 at 3.02 and 2 at 3.09 Å)", "Al3": "1 Ga at 2.71 Å, 4 Al (1 at 2.75, 1 at 2.78 and 2 at 2.99 Å) and 6 Mg (2 at 2.99, 2 at 3.02 and 2 at 3.03 Å)"}, "lowest_mixture_of_other_formulas": [{"formula": "Mg2Ga", "space_group": "P-62c", "share_of_atoms": 0.545, "formation_energy_eV_per_atom": -0.154, "structure_is_from": "the Materials Project"}, {"formula": "Al", "share_of_atoms": 0.455}], "energy_above_that_mixture_meV_per_atom": 72}, "notes_on_the_results": {"notes": ["No moments survive from a start with parallel spins."]}, "run_times": {"relaxation_and_ground_state": ["The learned potential PET-MAD, first guess at the structure, which DFT may not use (11 atoms): 18 s on 4 vCPUs (AMD EPYC).", "r²SCAN single point, 2 runs (11 atoms): 10 s (48 k-points, spin-polarised) and 12 s (160 k-points, light settings) on 4 vCPUs (AMD EPYC).", "r²SCAN single point, 2 runs (11 atoms): 8 s (440 k-points) and 9 s (160 k-points, spin-polarised, light settings) on 16 vCPUs (AMD EPYC).", "r²SCAN relaxation, 2 runs (11 atoms): 13 s (440 k-points, 5 steps) and 14 s (192 k-points, 6 steps) on 16 vCPUs (AMD EPYC).", "r²SCAN single point with band energies (11 atoms, 216 k-points, bands at 312 k-points): 12 s on 16 vCPUs (AMD EPYC).", "Together these used 18 vCPU-minutes."]}}